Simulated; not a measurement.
{"formula": "Na2CrH2F8", "space_group": "C2/m", "property": "magnetic ordering temperature, exchange couplings and magnons", "method": {"name": "r²SCAN+U (U = 1 eV on Cr) fit to collinear orders' energies, with a classical Monte Carlo", "program": "The DFT code and UppASD 6.0.2", "known_error": "On oxides and fluorides with a U it was mostly too low, and came within a quarter of the measured ordering temperature for 7 of 9 in our first test but only 1 of 11 in a second, where it gave 0.1 to 2 times the measured one, and it was far too high for a ferromagnetic iodide."}, "notes": ["These values belong to the calculated collinear order, which may well not be the real one, and another order would have others.", "The couplings are from the energies of collinear orders, with the relaxed crystal held. 10 runs were made, in cells of up to 26 atoms. The k-meshes have 36 to 45 points.", "They are fitted to E = −Σ J e·e over pairs of unit vectors, so a positive J favours parallel spins. There are 5 couplings, out to 7.3 Å, which take in those of longer bonds. They have as many terms as there are energies, so nothing tests the fit.", "The model leaves out anisotropy, which can hold a collinear order against a small gain.", "The Curie–Weiss temperature is much rougher than an ordering temperature, and can have the wrong sign where couplings compete.", "A coupling's neighbours are the number of such pairs that an atom of its first site has, on average.", "With the same couplings, quantum spins S would have mean-field and Curie–Weiss temperatures (S + 1)/S times as large as these classical ones.", "With a U the couplings and magnons may still be too strong. Classical spins order too low, which can hide that in the temperature.", "The remaining notes are on the crystal's structure and ground state.", "In our tests on five chlorides and bromides, the gap in r²SCAN with a U was up to 1.5 eV too narrow. We have tested no fluoride, whose gap may be several eV too narrow.", "r²SCAN+U can choose the wrong magnetic order, or give one to a crystal that really has none."], "caution": "The crystal's structure or ground state is in some doubt; see the notes after the results.", "values": {"curie_temperature_K": null, "mean_field_temperature_K": null, "curie_weiss_temperature_K": 0.56, "model_keeps_the_order": false, "magnon_bandwidth_meV": null, "mean_spins_with_what_they_induce_μB": {"Cr": 2.0}, "chief_couplings": [{"pair": "Cr–Cr", "distance_Å": 5.36, "neighbours": 2, "J_meV": -0.05}, {"pair": "Cr–Cr", "distance_Å": 5.39, "neighbours": 4, "J_meV": 0.04}, {"pair": "Cr–Cr", "distance_Å": 6.41, "neighbours": 4, "J_meV": 0.02}, {"pair": "Cr–Cr", "distance_Å": 7.02, "neighbours": 2, "J_meV": 0.0}, {"pair": "Cr–Cr", "distance_Å": 7.35, "neighbours": 2, "J_meV": 0.0}]}, "structure": {"cell": {"a": 7.347, "b": 7.891, "c": 5.361, "beta": 115.1}, "sites": [["Na", "4g", 0, 0.2622, 0], ["Cr", "2c", 0, 0, 0.5], ["H", "4i", 0.3446, 0, 0.2768], ["F", "4i", 0.142, 0, 0.2784], ["F", "4i", 0.4577, 0, 0.2298], ["F", "8j", 0.1606, 0.1618, 0.7236]], "relaxed_in": "r²SCAN+U (U = 1 eV on Cr)", "starting_structure": "a calculated one from the Materials Project"}, "ground_state": {"method": "r²SCAN+U", "program": "dft", "energy_above_hull_meV_per_atom": 0, "magnetic_order": "ferromagnetic", "kind_of_order_is_decided_in_this_method": false}, "notes_on_the_results": {"notes": ["All of one atom's couplings add up to: Cr +0.14 meV.", "Cooled in UppASD, the model ends in a spiral with a period of about 16 Å, 0.02 meV per spin below this order. That gain is 24.0% of the cooled state's energy. In that state the Cr–Cr pairs at 5.36 Å that are parallel in this order have a mean cosine of −0.50, and the Cr–Cr pairs at 6.41 Å that are parallel in this order have a mean cosine of +0.10.", "In a classical Monte Carlo (UppASD) the cooled state orders at 0.40 K, against 0.73 K in mean field. Since that state isn't the collinear order that was calculated, neither of its temperatures is given as a value.", "The remaining notes are on the crystal's structure and ground state.", "The magnetic order is undecided, since the lowest states are too close to rank with confidence.", "The gap depends on the order: in r²SCAN+U and on the same k-points, another state, with opposed spins and no net moment, has a gap that is 0.07 eV wider."]}, "run_times": {"this_property": ["r²SCAN+U single point, 10 runs (26 atoms, spin-polarised): from 7 s (45 k-points) to 13 s (36 k-points) on 16 vCPUs, summing to 1.8 min.", "UppASD, classical Heisenberg Monte Carlo temperature scan with the model's ground state (1 spin and 7 couplings per cell, supercells of some thousands of spins): 30 s on 16 vCPUs (AMD EPYC).", "Together these used 37 vCPU-minutes."]}}